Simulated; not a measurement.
{"formula": "C27H24FeN2", "space_group": "P1", "property": "Mössbauer parameters", "of": {"nucleus": "57Fe"}, "method": {"name": "r²SCAN+rVV10", "program": "dft", "known_error": "In our tests its isomer shifts missed 37 measured ones by 0.07 mm/s on average, and its splittings were typically a quarter off, but far more in FeSi, FeP and FeSe and where d orbitals are nearly degenerate."}, "notes": ["The parameters are for atoms at rest. Velocities are for the γ ray of 14.41 keV. The splitting has the sign of eQVzz, for the excited level's tabulated quadrupole moment Q of +160 mb (Stone, IAEA, INDC(NDS)-0833, 2021).", "The isomer shift is against α-iron, at room temperature, from the density at the nucleus by a straight line that is fitted to the measured shifts of 37 sites.", "The remaining notes are on the crystal's structure and ground state.", "In a crystal of molecules, the gap in r²SCAN+rVV10 was typically 35 to 45% narrower than by G₀W₀ in our tests."], "values": {"sites": {"Fe": {"isomer_shift_mm_per_s": 0.4, "quadrupole_splitting_mm_per_s": 1.91, "Vzz_1e21_V_per_m2": 11.5, "asymmetry": 0.02, "Vzz_axis": "at 37° to its shortest bond (to C)"}}}, "structure": {"cell": {"a": 7.163, "b": 8.638, "c": 9.72, "alpha": 115.19, "beta": 112.27, "gamma": 91.06}, "sites": [["N", "1a", 0.0134, 0.0025, 0.0048], ["N", "1a", 0.4555, 0.7416, 0.9306], ["H", "1a", 0.0048, 0.6631, 0.2765], ["H", "1a", 0.0451, 0.2564, 0.6192], ["H", "1a", 0.1423, 0.9981, 0.2312], ["H", "1a", 0.0866, 0.3698, 0.1671], ["H", "1a", 0.1381, 0.2186, 0.8984], ["H", "1a", 0.1423, 0.6353, 0.7813], ["H", "1a", 0.2261, 0.8342, 0.7901], ["H", "1a", 0.3113, 0.5841, 0.9898], ["H", "1a", 0.2867, 0.6371, 0.6687], ["H", "1a", 0.2869, 0.9294, 0.4661], ["H", "1a", 0.3381, 0.1877, 0.1459], ["H", "1a", 0.3518, 0.2502, 0.5089], ["H", "1a", 0.3713, 0.1579, 0.7481], ["H", "1a", 0.398, 0.8066, 0.1453], ["H", "1a", 0.5128, 0.8516, 0.7292], ["H", "1a", 0.5758, 0.6673, 0.1211], ["H", "1a", 0.7038, 0.1597, 0.2202], ["H", "1a", 0.6956, 0.4907, 0.638], ["H", "1a", 0.7242, 0.3431, 0.022], ["H", "1a", 0.6882, 0.0262, 0.3783], ["H", "1a", 0.8284, 0.8519, 0.2059], ["H", "1a", 0.9097, 0.7156, 0.527], ["H", "1a", 0.927, 0.5493, 0.9549], ["H", "1a", 0.9866, 0.4231, 0.4129], ["Fe", "1a", 0.7294, 0.2065, 0.7067], ["C", "1a", 0.0085, 0.1421, 0.7778], ["C", "1a", 0.1641, 0.6503, 0.3107], ["C", "1a", 0.2084, 0.4873, 0.2501], ["C", "1a", 0.2687, 0.7111, 0.7848], ["C", "1a", 0.3239, 0.8014, 0.4182], ["C", "1a", 0.4157, 0.4688, 0.2946], ["C", "1a", 0.4351, 0.6996, 0.054], ["C", "1a", 0.4645, 0.3022, 0.2303], ["C", "1a", 0.4725, 0.3037, 0.6354], ["C", "1a", 0.4826, 0.2553, 0.7613], ["C", "1a", 0.5285, 0.7901, 0.4656], ["C", "1a", 0.5787, 0.6218, 0.4039], ["C", "1a", 0.6362, 0.8295, 0.959], ["C", "1a", 0.6488, 0.8775, 0.8409], ["C", "1a", 0.6667, 0.287, 0.2723], ["C", "1a", 0.6548, 0.4317, 0.7036], ["C", "1a", 0.6706, 0.3541, 0.9071], ["C", "1a", 0.7001, 0.9457, 0.5706], ["C", "1a", 0.7772, 0.4624, 0.8712], ["C", "1a", 0.7851, 0.6006, 0.4449], ["C", "1a", 0.7703, 0.041, 0.5033], ["C", "1a", 0.8217, 0.8779, 0.105], ["C", "1a", 0.8276, 0.4369, 0.3811], ["C", "1a", 0.8364, 0.9599, 0.8668], ["C", "1a", 0.8494, 0.0092, 0.743], ["C", "1a", 0.9592, 0.1616, 0.6304], ["C", "1a", 0.9992, 0.9616, 0.1191]], "relaxed_in": "r²SCAN+rVV10", "starting_structure": "a measured one from the Crystallography Open Database"}, "ground_state": {"method": "r²SCAN+rVV10", "program": "dft", "energy_above_hull_meV_per_atom": 173, "magnetic_order": "none"}, "notes_on_the_results": {"notes": ["By Löwdin's projections, Fe's d orbitals hold 6.88 electrons, and dxy + dx²−y² − (dxz + dyz)/2 − dz² is +0.62, with z along the axis of Vzz. These counts move charge from anions to cations, so they compare only between sites with like neighbours, and to about 0.03 electron. A positive imbalance makes Vzz more positive, but uneven p orbitals, which aren't counted, often outweigh it."]}, "run_times": {"this_property": ["r²SCAN+rVV10 single point with electric field gradients (54 atoms, 96 k-points): 44 s on 16 vCPUs (AMD EPYC).", "r²SCAN+rVV10 single point (54 atoms, 96 k-points): 62 s on 16 vCPUs (AMD EPYC).", "Together these used 28 vCPU-minutes."]}}